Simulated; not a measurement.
{"formula": "OsAs2", "space_group": "Pnnm", "property": "Mössbauer parameters", "of": {"nucleus": "189Os"}, "method": {"name": "r²SCAN", "program": "dft", "known_error": "These runs use's own PAW data, which differ from the ground state's."}, "notes": ["The parameters are for atoms at rest. Velocities are for the γ ray of 36.2 keV. The coupling is eQVzz, for the ground level's tabulated quadrupole moment Q of +860 mb (Stone, IAEA, INDC(NDS)-0833, 2021).", "The isomer shift is against a source of ¹⁸⁹Ir, from the density at the nucleus by a straight line that is fitted to the measured shifts of 5 sites. So few sites, none of them in an alloy, make the known error itself unsure, and three of them are complex ions, which we calculated in salts of our own choice. We haven't compared this nucleus's calculated couplings with measured ones.", "Spin–orbit coupling is left out, which can move the gradients at and beside Os. In our tests it moved some heavy elements' by next to nothing, and Bi's in Bi₂Se₃ by over half."], "values": {"sites": {"Os": {"isomer_shift_mm_per_s": 0.7, "quadrupole_coupling_mm_per_s": 26.32, "Vzz_1e21_V_per_m2": 37.0, "asymmetry": 0.56, "Vzz_axis": "along c"}}}, "structure": {"cell": {"a": 5.42, "b": 6.208, "c": 3.041}, "sites": [["Os", "2a", 0, 0, 0], ["As", "4g", 0.171, 0.3664, 0]], "relaxed_in": "r²SCAN", "starting_structure": "a measured one from the Crystallography Open Database"}, "ground_state": {"method": "r²SCAN", "program": "dft", "energy_above_hull_meV_per_atom": 0, "magnetic_order": "none"}, "notes_on_the_results": {"notes": ["By Löwdin's projections in the DFT code, Os's d orbitals hold 7.16 electrons, and dxy + dx²−y² − (dxz + dyz)/2 − dz² is +0.24, with z along the axis of Vzz. These counts move charge from anions to cations, so they compare only between sites with like neighbours, and to about 0.03 electron. A positive imbalance makes Vzz more positive, but uneven p orbitals, which aren't counted, often outweigh it.", "The remaining notes are on the crystal's structure and ground state.", "At its size, the gap in r²SCAN is typically 20 to 40% too narrow, by our tests, and can be under half the real one."]}, "run_times": {"this_property": ["r²SCAN single point with electric field gradients (6 atoms, 360 k-points): 21 s on 4 vCPUs (Intel Xeon).", "r²SCAN single point (6 atoms, 360 k-points): 8 s on 4 vCPUs (AMD EPYC).", "Together these used 1.9 vCPU-minutes."]}}